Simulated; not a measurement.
{"material": "amorphous Sn₆₈Zn₃₂ oxide", "family": "amorphous oxide semiconductors", "design": {"base": "Sn", "second": "Zn", "second_percent": 32, "third": null, "third_percent": 0, "fourth": null, "fourth_percent": 0}, "nominal_atomic_percent": {"O": 62.69, "Sn": 25.37, "Zn": 11.94}, "method": "One cell of this glass, which learned potentials quenched from the melt and DFT then relaxed. One cell's values scatter about the glass's. Springs kept the hot anions from pairing. So fast a quench leaves more disorder than a real glass has, and the composition may really crystallise or unmix. VASP then calculated the cells in r²SCAN+rVV10 at one k-point, without spin. A cell counts as relaxed if no force is over 0.15 eV/Å. A learned potential proposes how the ions follow a strain or a field, and directions in which it slides are pinned. That can leave one cell's modulus a fifth too high. The moduli are Voigt's averages, an upper bound. Neighbours are counted within 1.32 times the cation's usual distance to its three nearest anions, and their means are over the cations. The mean bond length averages each kind of bond's median. The formation energy is from the elements' crystals and molecules, whose runs had their own cutoff and k-meshes, with no correction. The electrons' responses are plain r²SCAN's. The spectrum is of independent electrons on a finer mesh, with the empty bands raised by HSE06's shift. Tauc's line is fitted where α is 30,000 to 200,000 per cm, and no gap is given where it ends well below the cells' lowest transitions. The index is at 633 nm, from ε∞ in a finite field, with that spectrum's dispersion.", "check_against_measurements": {"summary": "Against measurements on dense films and bulk glasses of oxides and oxynitrides, this method's mean error, and its root-mean-square error in a change, were: density 1% low and 5% (45 cases); Young's modulus 18% low and 21% (29 cases); index 1% high and 3% (34 cases); dielectric constant κ 3% low and 37% (76 cases); Tauc gap 13% low and 23% (31 cases, and 1 with no value). Over amorphous materials of all sorts, they were 1% high and 2% for 50 bond lengths, and 1% high and 13% for 53 coordination numbers. No formation energy or thermal conductivity was compared.", "properties": {"density": {"bar": "met", "least_change_taken_as_resolved": "12%"}, "Young's modulus": {"bar": "missed, with an error in a change of 21% (23% among films), against a bar of 11% and 64% for predicting no change", "least_change_taken_as_resolved": "26%"}, "refractive index": {"bar": "missed, with an error in a change of 4.1% among films, against a bar of 3.5% and 19% for predicting no change", "least_change_taken_as_resolved": "7%"}, "dielectric constant κ": {"bar": "missed, with an error in a change of 37% (45% among films), against a bar of 15% and 90% for predicting no change", "least_change_taken_as_resolved": "57%"}, "mean bond length": {"bar": "missed, with an error in a change of 2.7% among films, against a bar of 2% and 22% for predicting no change", "least_change_taken_as_resolved": "4%"}, "mean coordination number": {"bar": "missed, with an error in a change of 13% (15% among films), against a bar of 10% and 69% for predicting no change", "least_change_taken_as_resolved": "17%"}}}, "atoms_in_the_cell": {"O": 64, "Sn": 26, "Zn": 12}, "density_g_per_cm3": 6.467, "youngs_modulus_gpa": 147.799, "mean_coordination": 5.474, "mean_bond_length_angstrom": 2.053, "formation_energy_ev_per_atom": -1.731, "bulk_modulus_gpa": 133.573, "shear_modulus_gpa": 56.173, "failures": [], "structure_from_the_learned_potential": {"cubic_cell_side_angstrom": 10.847, "positions_angstrom": {"O": [[0.097, 4.947, 2.838], [5.334, 10.496, 0.533], [8.85, 3.104, 3.085], [3.062, 8.636, 3.889], [9.911, 2.697, 0.651], [0.794, 0.903, 1.412], [10.466, 10.504, 6.765], [5.197, 1.401, 8.109], [7.161, 7.929, 5.188], [2.003, 8.504, 6.631], [6.875, 2.334, 4.571], [1.429, 1.72, 6.886], [10.529, 7.424, 7.192], [9.683, 5.405, 5.285], [9.705, 1.809, 8.755], [0.928, 2.612, 4.057], [9.339, 10.677, 0.977], [10.418, 10.134, 9.353], [6.991, 1.449, 1.602], [9.993, 2.661, 6.004], [4.056, 1.352, 5.795], [5.134, 6.609, 4.14], [1.303, 7.495, 9.117], [6.238, 4.321, 1.709], [9.955, 8.563, 4.712], [5.519, 0.064, 3.551], [7.484, 3.346, 6.93], [7.215, 3.226, 10.197], [5.022, 4.05, 6.042], [3.683, 6.682, 1.648], [8.358, 8.912, 7.524], [9.16, 6.958, 9.62], [9.041, 5.054, 0.796], [1.335, 4.572, 6.715], [1.39, 1.938, 9.57], [6.68, 6.157, 10.09], [2.751, 4.725, 4.177], [4.609, 9.49, 5.978], [1.709, 10.657, 4.916], [4.211, 6.469, 6.863], [5.816, 8.757, 8.063], [9.285, 7.661, 2.104], [0.901, 4.538, 9.678], [3.198, 3.231, 8.309], [1.274, 6.766, 4.279], [7.574, 9.721, 2.664], [3.704, 5.227, 10.393], [0.659, 9.006, 2.738], [0.835, 6.417, 0.729], [7.116, 5.042, 4.523], [4.436, 2.783, 2.959], [2.419, 9.107, 0.389], [4.328, 2.075, 0.04], [3.968, 7.842, 9.536], [6.525, 7.036, 1.715], [3.13, 0.497, 2.696], [1.95, 3.554, 1.217], [7.381, 0.467, 6.533], [9.7, 0.482, 3.87], [9.769, 4.509, 8.067], [7.516, 0.389, 9.577], [7.49, 6.321, 7.203], [7.544, 8.624, 10.584], [2.872, 10.225, 8.432]], "Sn": [[7.3, 7.661, 8.789], [8.227, 6.887, 0.621], [10.655, 0.966, 10.551], [3.265, 6.614, 3.625], [3.798, 10.573, 4.487], [8.465, 3.672, 5.092], [8.943, 7.314, 5.962], [0.186, 4.468, 0.885], [1.172, 8.723, 4.751], [5.93, 5.926, 5.894], [10.725, 6.12, 8.73], [7.375, 10.412, 0.582], [5.97, 2.127, 6.372], [5.312, 5.761, 0.686], [0.733, 9.192, 8.033], [2.514, 7.155, 10.779], [9.585, 9.575, 2.768], [0.74, 4.694, 4.739], [3.906, 8.365, 7.53], [4.866, 1.18, 1.87], [2.861, 3.338, 10.298], [3.22, 1.263, 7.683], [0.216, 1.084, 5.357], [0.384, 3.083, 7.971], [8.777, 0.051, 7.996], [7.939, 3.326, 1.225]], "Zn": [[6.6, 7.949, 3.356], [3.313, 4.588, 6.824], [10.448, 1.958, 2.604], [6.556, 9.539, 6.356], [8.214, 3.576, 8.675], [7.404, 0.719, 3.636], [2.575, 2.963, 3.035], [3.992, 9.69, 10.286], [1.869, 10.221, 1.788], [5.765, 3.907, 3.642], [0.155, 6.907, 2.522], [6.011, 1.793, 9.783]]}}, "structure_relaxed_by_dft": {"cubic_cell_side_angstrom": 10.792, "positions_angstrom": {"O": [[0.124, 4.943, 2.77], [5.303, 10.434, 0.579], [8.794, 3.106, 3.084], [3.039, 8.629, 3.798], [9.895, 2.616, 0.652], [0.814, 0.852, 1.482], [10.431, 10.444, 6.739], [5.121, 1.31, 8.109], [7.128, 7.872, 5.185], [2.002, 8.43, 6.538], [6.807, 2.339, 4.595], [1.347, 1.79, 6.905], [10.488, 7.38, 7.168], [9.612, 5.375, 5.254], [9.839, 1.702, 8.787], [0.864, 2.622, 4.076], [9.324, 10.567, 0.963], [10.422, 9.974, 9.347], [7.002, 1.432, 1.605], [9.819, 2.596, 6.036], [3.956, 1.341, 5.837], [5.101, 6.632, 4.121], [1.429, 7.374, 8.983], [6.222, 4.267, 1.7], [9.894, 8.542, 4.694], [5.514, 0.109, 3.572], [7.352, 3.415, 6.958], [7.239, 3.243, 10.089], [4.946, 4.051, 5.956], [3.656, 6.579, 1.629], [8.345, 8.878, 7.485], [9.157, 6.99, 9.587], [9.011, 5.005, 0.743], [1.222, 4.599, 6.682], [1.777, 1.589, 9.615], [6.7, 6.022, 9.93], [2.739, 4.709, 4.185], [4.597, 9.398, 5.898], [1.684, 10.625, 4.879], [4.165, 6.446, 6.84], [5.8, 8.765, 8.002], [9.237, 7.587, 2.114], [0.853, 4.308, 9.549], [3.273, 3.268, 8.256], [1.255, 6.744, 4.234], [7.513, 9.631, 2.654], [3.688, 5.182, 10.299], [0.649, 8.939, 2.692], [0.813, 6.32, 0.564], [7.071, 5.077, 4.484], [4.396, 2.804, 2.958], [2.386, 9.024, 0.358], [4.45, 2.162, 0.083], [4.06, 7.782, 9.518], [6.483, 6.951, 1.657], [3.126, 0.542, 2.697], [1.966, 3.506, 1.198], [7.362, 0.503, 6.513], [9.603, 0.47, 3.88], [9.555, 4.612, 8.075], [7.508, 0.366, 9.534], [7.422, 6.26, 7.228], [7.441, 8.557, 10.563], [2.843, 10.072, 8.357]], "Sn": [[7.265, 7.689, 8.751], [8.213, 6.838, 0.614], [10.758, 0.879, 10.498], [3.242, 6.596, 3.595], [3.78, 10.555, 4.489], [8.358, 3.669, 5.083], [8.909, 7.28, 5.943], [0.193, 4.376, 0.846], [1.16, 8.691, 4.702], [5.872, 5.919, 5.866], [10.71, 6.086, 8.722], [7.346, 10.364, 0.596], [5.868, 2.139, 6.394], [5.305, 5.665, 0.636], [0.768, 9.111, 7.976], [2.561, 7.079, 10.69], [9.523, 9.51, 2.754], [0.725, 4.721, 4.681], [3.891, 8.342, 7.497], [4.879, 1.213, 1.878], [2.89, 3.264, 10.231], [3.095, 1.272, 7.781], [0.201, 1.086, 5.352], [0.122, 3.144, 7.81], [8.763, 0.072, 7.969], [7.921, 3.284, 1.183]], "Zn": [[6.559, 7.887, 3.322], [3.231, 4.577, 6.768], [10.357, 1.92, 2.593], [6.529, 9.536, 6.29], [7.686, 4.383, 8.626], [7.405, 0.713, 3.695], [2.529, 2.883, 3.037], [3.997, 9.633, 10.256], [1.942, 10.121, 1.809], [5.705, 3.92, 3.653], [0.209, 6.886, 2.392], [6.056, 1.818, 9.679]]}}, "run_times": ["melt and quench on the learned potential PET-MAD-S 1.6, 3 runs (99 atoms): 2,217 to 3,724 s each on 16 vCPUs (Intel Xeon).", "r²SCAN+rVV10 relaxation in VASP, 6 runs (99 to 102 atoms): 583 to 1,769 s each on 16 vCPUs (AMD EPYC, Intel Xeon).", "r²SCAN response to a field in VASP, 4 runs (99 to 102 atoms): 1,616 to 2,534 s each on 16 vCPUs (AMD EPYC, Intel Xeon).", "r²SCAN+rVV10 force constants in VASP, 4 runs (99 to 102 atoms): 1,382 to 2,644 s each on 16 vCPUs (AMD EPYC, Intel Xeon).", "r²SCAN+rVV10 elastic constants in VASP, 6 runs (99 to 102 atoms): 2,351 to 6,026 s each on 16 vCPUs (AMD EPYC, Intel Xeon).", "HSE06 levels in VASP, 4 runs (99 to 102 atoms): 190 to 397 s each on 16 vCPUs (AMD EPYC, Intel Xeon).", "r²SCAN optical spectrum in VASP, 4 runs (99 to 102 atoms): 1,143 to 3,076 s each on 16 vCPUs (AMD EPYC, Intel Xeon).", "melt and quench on the learned potential PET-MAD-S 1.6 (with VASP's single points, to correct its pressure), 3 runs (102 atoms): 2,657 to 4,125 s each on 16 vCPUs (AMD EPYC, Intel Xeon)."]}